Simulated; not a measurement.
{"formula": "MgCoGa5", "space_group": "P4/mmm", "property": "orbital make-up of the electronic states", "method": {"name": "r²SCAN, with Löwdin's projections of the states", "program": "our DFT code", "known_error": "In our tests on 61 crystals, our DFT code and VASP agreed within 0.05 eV on a centre and 1 point on a share nine times in ten, but another choice of orbitals often changes a share by 10 to 60% of itself, and typically moves a centre by 0.1 eV, or by 0.3 for an early metal's d and 0.7 for a metal's p."}, "notes": ["Our DFT code projects the states on free atoms' orbitals, made orthogonal by Löwdin's method, and our own script averages over energy, so counts and shares are approximate.", "A shell's centre is the mean energy of the middle 80% of its filled states, over all its element's atoms, and its marks are the means around their 10% and 90% points. Its count includes its share of the bonds, so a formally empty shell has one too.", "Energies are from the Fermi level, and states are counted down to −12 eV, or −17 for Ga 4s and Ga 4p. A shell may have gaps between its marks, so its centre is a mean and needn't be a level. Weight in a distant band can pull a mark far out, and the centre too.", "Densities of states are of both spins, and are converged to about 5%, except beside narrow peaks and in dips. Those at the Fermi level are averaged over about 0.1 eV, so beside a steep edge they take in its tail.", "The rest of the states lies in shells that aren't named, such as most elements' outer s, or in no orbital, as between the atoms. Most metals' empty p shells aren't projected on, so their neighbours' counts and shares take in part of that weight.", "The remaining notes are on the crystal's structure and ground state.", "r²SCAN puts the magnetic metals Cr, Fe and Co too low in energy beside many of their compounds, so one that has been made can seem unstable, most of all where that element is among its competing phases."], "values": {"filled_shells": {"Co 3d": {"electrons_per_atom": 8.0, "centre_eV": -1.8, "lower_mark_eV": -3.5, "upper_mark_eV": -0.7}, "Ga 4s": {"electrons_per_atom": 1.2, "centre_eV": -6.52, "lower_mark_eV": -10.3, "upper_mark_eV": -2.0}, "Ga 4p": {"electrons_per_atom": 2.2, "centre_eV": -4.09, "lower_mark_eV": -8.9, "upper_mark_eV": -0.9}}, "states_at_the_fermi_level_per_eV_per_atom": 0.39, "mean_states_per_eV_per_atom_in_ranges_from_the_fermi_level": {"−1.5 to 0 eV": 0.59, "−0.3 to 0 eV": 0.38, "0 to 0.3 eV": 0.35, "0 to 1.5 eV": 0.37}, "shares_at_the_fermi_level_percent": {"Ga 4p": 47, "Co 3d": 31, "Ga 4s": 17, "the rest": 5}, "states_at_the_fermi_level_per_eV_per_atom_of_its_element": {"Co 3d": 0.86, "Ga 4s": 0.092, "Ga 4p": 0.26}}, "structure": {"cell": {"a": 4.125, "c": 6.572}, "sites": [["Mg", "1a", 0, 0, 0], ["Co", "1b", 0, 0, 0.5], ["Ga", "1c", 0.5, 0.5, 0], ["Ga", "4i", 0, 0.5, 0.3027]], "relaxed_in": "r²SCAN", "starting_structure": "a calculated one from the Alexandria database"}, "ground_state": {"method": "r²SCAN", "program": "our DFT code", "energy_above_hull_meV_per_atom": 68, "magnetic_order": "none"}, "notes_on_the_results": {"notes": ["Within 1.5 eV of the Fermi level the density of states, per eV and atom and averaged over about 0.1 eV, is highest (1.02) at −1.40 eV. It stays above half of that from −1.73 to −0.83 eV, which reaches beyond those 1.5 eV. Within 1.5 eV of the Fermi level it is lowest (0.30) at +0.60 eV."]}, "run_times": {"this_property": ["Our DFT code, r²SCAN single point with density of states (7 atoms, 486 k-points, 2,560-point k-mesh for the density of states): 40 s on 4 vCPUs (AMD EPYC)."]}}